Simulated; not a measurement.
{"formula": "C9H12N4S2", "space_group": "Fdd2", "property": "orbital make-up of the electronic states", "method": {"name": "r²SCAN+rVV10, with Löwdin's projections of the states", "program": "our DFT code", "known_error": "In our tests on 61 crystals, our DFT code and VASP agreed within 0.05 eV on a centre and 1 point on a share nine times in ten, but another choice of orbitals often changes a share by 10 to 60% of itself, and typically moves a centre by 0.1 eV, or by 0.3 for an early metal's d and 0.7 for a metal's p."}, "notes": ["Our DFT code projects the states on free atoms' orbitals, made orthogonal by Löwdin's method, and our own script averages over energy, so counts and shares are approximate.", "A shell's centre is the mean energy of the middle 80% of its filled states, over all its element's atoms, and its marks are the means around their 10% and 90% points. Its count includes its share of the bonds, so a formally empty shell has one too.", "Energies are from the valence-band top, and states are counted down to −12 eV. A shell may have gaps between its marks, so its centre is a mean and needn't be a level. Weight in a distant band can pull a mark far out, and the centre too.", "The shares of the highest filled and the lowest empty state are means over any states that are degenerate with them. Those within 0.3 eV can differ, since a flatter band nearby can outweigh that state.", "The rest of the states lies in shells that aren't named, such as most elements' outer s, or in no orbital, as between the atoms.", "The remaining notes are on the crystal's structure and ground state.", "In a crystal of molecules, the gap in r²SCAN+rVV10 was typically 35 to 45% narrower than by G₀W₀ in our tests."], "caution": "Some of these results are doubtful; see the notes after them.", "structure": {"cell": {"a": 13.413, "b": 35.674, "c": 4.359}, "sites": [["C", "8a", 0, 0, 0], ["C", "16b", 0.016, 0.0539, 0.6355], ["C", "16b", 0.0663, 0.3055, 0.8571], ["C", "16b", 0.0895, 0.1024, 0.2913], ["C", "16b", 0.0908, 0.2775, 0.0527], ["H", "16b", -0.0057, 0.3149, 0.7782], ["H", "16b", 0.0199, 0.1003, 0.1636], ["H", "16b", 0.0535, 0.4848, 0.6427], ["H", "16b", 0.045, 0.2583, 0.1801], ["H", "16b", 0.092, 0.1289, 0.4168], ["H", "16b", 0.0974, 0.3511, 0.3843], ["N", "16b", 0.0563, 0.0265, 0.8176], ["N", "16b", 0.0957, 0.071, 0.5022], ["S", "16b", 0.1054, 0.4361, 0.0858]], "relaxed_in": "r²SCAN+rVV10", "starting_structure": "a measured one from the Crystallography Open Database"}, "values": {"filled_shells": {"C 2p": {"electrons_per_atom": 2.7, "centre_eV": -6.36, "lower_mark_eV": -10.2, "upper_mark_eV": -2.4}, "H 1s": {"electrons_per_atom": 0.6, "centre_eV": -6.82, "lower_mark_eV": -10.2, "upper_mark_eV": -4.6}, "N 2p": {"electrons_per_atom": 3.1, "centre_eV": -6.81, "lower_mark_eV": -11.3, "upper_mark_eV": -2.3}, "S 3p": {"electrons_per_atom": 4.5, "centre_eV": -1.87, "lower_mark_eV": -5.3, "upper_mark_eV": -0.4}}, "shares_within_0.3_eV_of_the_valence_band_top_percent": {"S 3p": 53, "C 2p": 29, "N 2p": 15, "H 1s": 1, "the rest": 2}, "shares_within_0.3_eV_of_the_conduction_band_bottom_percent": {"C 2p": 49, "N 2p": 24, "S 3p": 11, "H 1s": 5, "the rest": 11}, "shares_of_the_highest_filled_state_percent": {"S 3p": 53, "C 2p": 30, "N 2p": 15, "H 1s": 1, "the rest": 1}, "shares_of_the_lowest_empty_state_percent": {"C 2p": 61, "N 2p": 14, "S 3p": 7, "H 1s": 5, "the rest": 13}}, "ground_state": {"method": "r²SCAN+rVV10", "program": "our DFT code", "energy_above_hull_meV_per_atom": 183, "magnetic_order": "none"}, "notes_on_the_results": {"notes": ["What a shell has below the lowest energy that is counted, as in the 2s bands of N, O and F, is left out, so its count can be short. That limit may run through a band here, so the marks and centres of C 2p, H 1s and N 2p may depend on it."]}, "run_times": {"this_property": ["Our DFT code, r²SCAN+rVV10 single point with density of states (54 atoms, 6×6×6 k-mesh, 14×14×14 k-mesh for the density of states): 13 min on 16 vCPUs (AMD EPYC)."]}}